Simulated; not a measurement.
{"series": "One layer on α-In₂Se₃-type Ga₂S₃ (fourfold side down), parallel, on a common lattice", "what_changes": "the upper layer", "about": "These values are gathered from the members' own records, and the series may have further members that aren't given here. A pair of members is compared in the methods that have both. The methods disagree on it if two put it in opposite orders, each by more than any stated margin, and it's otherwise too close to tell if one is within that margin. Signs are counted likewise. A percentage is null where the mean size is within the margin. Agreement between methods doesn't show that they're right.", "quantities": [{"quantity": "the barrier to sliding out of the lower hollow, in meV per cell"}, {"quantity": "the binding energy, in meV/Å²"}, {"quantity": "the spacing in the lower hollow, in Å", "methods_and_checks": ["Plane-wave PAW DFT in VASP, for free-standing layers with static nuclei, each in its method's own structure. Any values in HSE06 or the RPA are instead single points on the r²SCAN+rVV10 structures. Each layer's type of structure is assumed, and it may never have been made in that form. r²SCAN+rVV10's steps are 10% off measured ones in bilayers and 20% in thicker stacks, for BN and dichalcogenides. It puts MoS₂'s above those of WS₂, MoSe₂ and WSe₂, where the one study of all four puts it lowest. Barriers, binding energies and gaps weren't checked against measurements, and the one wall's width that was is 51% too large. "], "members": [{"member": "α-In₂Se₃-type Ga₂S₃ (fourfold side down)", "r²SCAN+rVV10": 3.155, "LDA": 2.959}, {"member": "α-In₂Se₃-type Ga₂S₃ (fourfold side up)", "r²SCAN+rVV10": 3.119, "LDA": 2.911}], "agreement": {"margin": 0.005, "all methods": {"on_each_member's_sign": {"agree": 2, "disagree": 0}, "on_each_pair's_order": {"agree": 1, "disagree": 0}}, "LDA against r²SCAN+rVV10": {"on_each_member's_sign": {"agree": 2, "disagree": 0}, "on_each_pair's_order": {"agree": 1, "disagree": 0}, "mean_difference": -0.202, "mean_absolute_difference_as_percent_of_the_mean_size": 6.4, "mean_absolute_difference_in_changes_between_members_as_percent_of_their_mean_size": 33.3}}}, {"quantity": "the gap in the hollow that is lower in r²SCAN+rVV10, in eV", "methods_and_checks": ["Plane-wave PAW DFT in VASP, for free-standing layers with static nuclei, each in its method's own structure. Any values in HSE06 or the RPA are instead single points on the r²SCAN+rVV10 structures. Each layer's type of structure is assumed, and it may never have been made in that form. r²SCAN+rVV10's steps are 10% off measured ones in bilayers and 20% in thicker stacks, for BN and dichalcogenides. It puts MoS₂'s above those of WS₂, MoSe₂ and WSe₂, where the one study of all four puts it lowest. Barriers, binding energies and gaps weren't checked against measurements, and the one wall's width that was is 51% too large. "], "members": [{"member": "α-In₂Se₃-type Ga₂S₃ (fourfold side down)", "r²SCAN+rVV10": 0.637, "LDA": 0.28, "HSE06": 1.123}, {"member": "α-In₂Se₃-type Ga₂S₃ (fourfold side up)", "r²SCAN+rVV10": 2.116, "LDA": 1.595, "HSE06": 2.694}]}]}